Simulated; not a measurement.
{"series": "Ions by the loss of NHMe2 from MCl5(NHMe2), in the gas", "what_changes": "the central atom, M", "about": "These values are gathered from the members' own records, and the series may have further members that aren't given here. A pair of members is compared in the methods that have both. The methods disagree on it if two put it in opposite orders, each by more than any stated margin, and it's otherwise too close to tell if one is within that margin. Signs are counted likewise. A percentage is null where the mean size is within the margin. Agreement between methods doesn't show that they're right.", "quantities": [{"quantity": "the threshold at 0 K of dissociative ionisation, in eV", "methods_and_checks": ["A threshold is the least energy that an electron has to bring for the parts at rest, with no barrier or resonance calculated, and a negative one means that the step gives out energy. Single points in PySCF, in a triple-zeta basis with diffuse functions (quadruple zeta for CCSD(T)), on ωB97X-D3(BJ) structures, with a shared spin–orbit shift and, unless the value is vertical, zero-point energy. A member may never have been made. Each ion has the lowest form that any start reached. Other isomers weren't searched for, and may lie lower. The check that follows covers only the members that are marked as within it. On 16 measured thresholds of dissociative ionisation (of halomethanes, three hydrides and three carbonyls), ωB97M-V is off by a mean of 0.25 eV (2.1%), which passes the limit of 3% that was set beforehand, as do its trends."], "members": [{"member": "e⁻ + NbCl5(NHMe2) → NbCl5⁺ + HNMe2 + 2 e⁻", "ωB97M-V": 11.42, "PBE0-D3(BJ)": 11.2, "r²SCAN-D4": 11.14, "B2GP-PLYP-D3(BJ)": 11.43}, {"member": "e⁻ + TaCl5(NHMe2) → TaCl5⁺ + HNMe2 + 2 e⁻", "ωB97M-V": 11.66, "PBE0-D3(BJ)": 11.42, "r²SCAN-D4": 11.34, "B2GP-PLYP-D3(BJ)": 11.67}, {"member": "e⁻ + MoCl5(NHMe2) → MoCl5⁺ + HNMe2 + 2 e⁻", "note": "ωB97M-V lies 0.33 eV outside the other functionals' range for this value, so the main value is unsure. In smaller compounds of transition metals where it did so, CCSD(T) usually lay towards the others.", "ωB97M-V": 10.65, "PBE0-D3(BJ)": 10.32, "r²SCAN-D4": 10.01, "B2GP-PLYP-D3(BJ)": 10.15}, {"member": "e⁻ + WCl5(NHMe2) → WCl5⁺ + HNMe2 + 2 e⁻", "note": "ωB97M-V lies 0.32 eV outside the other functionals' range for this value, so the main value is unsure. In smaller compounds of transition metals where it did so, CCSD(T) usually lay towards the others.", "ωB97M-V": 10.19, "PBE0-D3(BJ)": 9.87, "r²SCAN-D4": 9.62, "B2GP-PLYP-D3(BJ)": 9.85}], "agreement": {"margin": 0.05, "all methods": {"on_each_member's_sign": {"agree": 4, "disagree": 0}, "on_each_pair's_order": {"agree": 6, "disagree": 0}}, "PBE0-D3(BJ) against ωB97M-V": {"on_each_member's_sign": {"agree": 4, "disagree": 0}, "on_each_pair's_order": {"agree": 6, "disagree": 0}, "mean_difference": -0.278, "mean_absolute_difference_as_percent_of_the_mean_size": 2.5, "mean_absolute_difference_in_changes_between_members_as_percent_of_their_mean_size": 7.9}, "r²SCAN-D4 against ωB97M-V": {"on_each_member's_sign": {"agree": 4, "disagree": 0}, "on_each_pair's_order": {"agree": 6, "disagree": 0}, "mean_difference": -0.453, "mean_absolute_difference_as_percent_of_the_mean_size": 4.1, "mean_absolute_difference_in_changes_between_members_as_percent_of_their_mean_size": 25.7}, "B2GP-PLYP-D3(BJ) against ωB97M-V": {"on_each_member's_sign": {"agree": 4, "disagree": 0}, "on_each_pair's_order": {"agree": 6, "disagree": 0}, "mean_difference": -0.205, "mean_absolute_difference_as_percent_of_the_mean_size": 2.0, "mean_absolute_difference_in_changes_between_members_as_percent_of_their_mean_size": 36.3}}}, {"quantity": "the threshold at 0 K of dissociative attachment, with the electron on what remains, in eV", "methods_and_checks": ["A threshold is the least energy that an electron has to bring for the parts at rest, with no barrier or resonance calculated, and a negative one means that the step gives out energy. Single points in PySCF, in a triple-zeta basis with diffuse functions (quadruple zeta for CCSD(T)), on ωB97X-D3(BJ) structures, with a shared spin–orbit shift and, unless the value is vertical, zero-point energy. A member may never have been made. Each ion has the lowest form that any start reached. Other isomers weren't searched for, and may lie lower. Thresholds of attachment aren't checked against measurements."], "members": [{"member": "e⁻ + NbCl5(NHMe2) → NbCl5⁻ + HNMe2", "ωB97M-V": -2.19, "PBE0-D3(BJ)": -1.99, "r²SCAN-D4": -1.82, "B2GP-PLYP-D3(BJ)": -1.79}, {"member": "e⁻ + TaCl5(NHMe2) → TaCl5⁻ + HNMe2", "ωB97M-V": -1.37, "PBE0-D3(BJ)": -1.2, "r²SCAN-D4": -1.08, "B2GP-PLYP-D3(BJ)": -1.03}, {"member": "e⁻ + MoCl5(NHMe2) → MoCl5⁻ + HNMe2", "ωB97M-V": -3.21, "PBE0-D3(BJ)": -2.95, "r²SCAN-D4": -2.76, "B2GP-PLYP-D3(BJ)": -2.71}, {"member": "e⁻ + WCl5(NHMe2) → WCl5⁻ + HNMe2", "ωB97M-V": -2.21, "PBE0-D3(BJ)": -1.98, "r²SCAN-D4": -1.83, "B2GP-PLYP-D3(BJ)": -1.82}], "agreement": {"margin": 0.05, "all methods": {"on_each_member's_sign": {"agree": 4, "disagree": 0}, "on_each_pair's_order": {"agree": 5, "disagree": 0, "too_close_to_tell": 1}}, "PBE0-D3(BJ) against ωB97M-V": {"on_each_member's_sign": {"agree": 4, "disagree": 0}, "on_each_pair's_order": {"agree": 5, "disagree": 0, "too_close_to_tell": 1}, "mean_difference": 0.215, "mean_absolute_difference_as_percent_of_the_mean_size": 9.6, "mean_absolute_difference_in_changes_between_members_as_percent_of_their_mean_size": 5.4}, "r²SCAN-D4 against ωB97M-V": {"on_each_member's_sign": {"agree": 4, "disagree": 0}, "on_each_pair's_order": {"agree": 5, "disagree": 0, "too_close_to_tell": 1}, "mean_difference": 0.372, "mean_absolute_difference_as_percent_of_the_mean_size": 16.6, "mean_absolute_difference_in_changes_between_members_as_percent_of_their_mean_size": 8.8}, "B2GP-PLYP-D3(BJ) against ωB97M-V": {"on_each_member's_sign": {"agree": 4, "disagree": 0}, "on_each_pair's_order": {"agree": 5, "disagree": 0, "too_close_to_tell": 1}, "mean_difference": 0.407, "mean_absolute_difference_as_percent_of_the_mean_size": 18.2, "mean_absolute_difference_in_changes_between_members_as_percent_of_their_mean_size": 8.8}}}]}